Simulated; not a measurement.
{"film": "amorphous InGaZnO₄ of low density (5.53 g/cm³)", "defect": "one added F", "series": "Added F atoms in amorphous InGaZnO₄ of low density (5.53 g/cm³), from site to site", "method": "Plane-wave PAW DFT in our DFT code, at the one k-point (¼, ¼, ¼) and at the film's own fixed lattice. r²SCAN found the structures, with the middle of a smooth cutoff at 330 eV in the searches and then at 540 eV. HSE06, DD-PBE0 and HISS are single points at those structures, at 510 eV. DD-PBE0 has 1/ε∞ = 0.292 of exact exchange, by the film's calculated ε∞, and HISS is a double range-separated hybrid. An even number of electrons was relaxed without spin, and then tested for a lower magnetic state in r²SCAN, but not in the hybrids. \"HSE06, relaxed\" is no single point, but has each structure converged again in HSE06. At each charge DFT relaxed starting structures about the site. Where a first round of those gave a form of the wanted sort, with an even number of electrons, a learned potential proposed more. The lowest form of that sort was taken, which needn't be the lowest in the cell. Where hops were searched, it then settled, step by step, into any lower minimum that it reaches with its charge kept, either over less than 0.2 eV or, if that minimum is no hop away, by a way no higher than its lowest hop. The film wasn't annealed about it. Only the ion F⁻ was searched, between the film's atoms or in the place of an O that it pushes out. The first starts lay within about 3.5 Å of the chosen O, and were followed wherever they relaxed to. A formation energy has the Fermi level at the same method's conduction edge, counts F from ½F₂ at rest, and has Kumagai and Oba's correction for a charge's images. The edges are from a 2×2×2 mesh through Γ. Electrons that spread over more than a quarter of the atoms are the band's, and give no value. Atoms' charges and spins, lengths and harmonic wavenumbers are r²SCAN's, the last with all but the defect's own atoms held. A free energy adds the ideal gases, those atoms' modes and an O₂'s spin states, less the chosen O's three modes for each O of the film that those atoms include or replace, and no other change in the film's vibrations or edges. To see whether the glass itself had relaxed, each of r²SCAN's forms was undone and relaxed, which can miss a gain. A form one hop away wasn't, and may include one. It's the end of a hop that was recorded, and others may end lower. In, Ga and Zn count as bonded to O, F or N within 2.65, 2.35 and 2.5 Å, and to Cl within 0.35 more. Two anions are bonded within 2.1 Å, or 2.3 with Cl. A metal's count of O leaves out an added O₂. Its bond to O is broken or made if it passes that length by 0.15 Å on both sides. Coordinates are in Å from the middle of the defect's anions, or from the O that has most of a lone hole, as are a form's distances to the chosen site and to other forms. The film's change leaves out any atom that is added or taken out, with its bonds.", "film's_making": "The film is modelled by 8 cubic, periodic and stoichiometric cells of 168 atoms, with no surface and no hydrogen of their own. A learned potential cooled each from a melt, at 10 K/ps from 1,900 to 700 K, in a swollen box that it then released, which left it less dense, with wider voids. r²SCAN relaxed the cells to zero pressure, though a cube keeps a shear stress of about 1 GPa, and aged them: it put a vacancy (neutral, and +2) or a proton at each O, or a hydride beside each metal atom, relaxed, undid that and relaxed again, and kept any form that was over 0.04 eV lower with no O–O or metal–metal bond. A wider search can still find lower ones. A sputtered or ALD film isn't made so, and its structure may differ.", "known_errors": "At 30 sites of ten such defects in three compositions, r²SCAN's search was repeated with up to twice the starts and other random shakes. Of their 55 forms, 51 kept their energy within 0.05 eV. The other four differed by 0.3 to 0.5 eV (20 to 35% of r²SCAN's mean gap), two each way, so a search can miss a lower form. In cells four times as large, relaxed again in r²SCAN at the lower cutoff and with no new search, 55 formation energies moved by 0.13 eV, and 39 levels by 0.12 (root mean squares; both about 9% of that gap). Those of charged added O, of two holes and of two trapped electrons moved by up to 0.5. At the same structures, 16 r²SCAN levels differed in VASP by 0.04 eV, and 47 formation energies by 0.08 (root mean squares; 3 and 6% of that gap).", "lab_check": "No energy or level of this defect in an amorphous film was compared with a measurement, so those and their trends with composition are unchecked. In crystals, the enthalpies of making ZnF₂ and GaF₃ from their metals' oxides and F₂, with O₂ given off, were compared with measured ones, at 298 K and with r²SCAN's harmonic modes. HSE06's were 2.5% off (0.05 eV for each F; a root mean square), within our bar of 0.2 eV, r²SCAN's and DD-PBE0's 3%, and HISS's 6%. HSE06's gap of amorphous InGaZnO₄ is 21% under measured ones, and DD-PBE0's and HISS's are 8 to 9% over.", "cell": {"atoms": "In24 Ga24 Zn24 O96", "side_Å": 12.94, "film's_density_g/cm³": 5.53}, "site": "cell 2, site 116, an O that was chosen at random, apart from its cell's others", "cell's_gap_eV": {"r²SCAN": 1.25, "HSE06": 2.41, "DD-PBE0": 3.51, "HISS": 3.3, "HSE06, relaxed": 2.49}, "calculated_static_permittivity_in_the_correction": 11.0, "charges": [{"charge": "−1", "starting_structures": "45", "it_is": "a fluoride ion", "its_anions": [{"atom": "F", "its_metals_(and_how_many_O_each_has)": "Zn at 1.99 Å (4 O), In at 2.22 Å (5 O), Zn at 2.25 Å (5 O), In at 2.52 Å (5 O)", "Bader_charge_e": -0.8}], "from_the_chosen_site_Å": 5.23, "film's_change": {"furthest_move": "O by 0.46 Å", "bonds_made": "1 In–O"}, "atoms_within_3.5_Å_xyz": "F 0.00 0.00 0.00; Zn 0.95 0.13 -1.74; In 0.51 1.02 1.91; Zn -1.60 -1.45 0.63; In -1.73 1.68 -0.73; O -0.90 -0.51 2.37; O 0.16 1.95 -1.71; O -1.48 -1.87 -1.30; O -0.73 2.48 0.95; O 1.87 -0.64 2.06; O -2.92 0.05 -0.18; O 2.00 2.13 0.73; O 1.50 -1.77 -1.99; O -0.06 -3.00 1.01; Ga 1.11 3.08 -0.62; O 3.01 0.54 -1.51", "its_own_atoms'_wavenumbers_cm⁻¹": [416, 297, 200], "formation_energy_eV": {"r²SCAN": -3.36, "HSE06": -3.31, "DD-PBE0": -3.86, "HISS": -3.98, "HSE06, relaxed": -3.34}, "of_which_the_images'_correction_in_r²SCAN_eV": 0.12, "to_add_for_a_free_energy_eV": {"against": "1 bar of F₂", "100 °C": 0.33, "250 °C": 0.46}}], "note_on_the_runs": "A run of rough relaxations has up to four, with the time of all and the steps of the longest.", "run_times": ["rough r²SCAN relaxations of a search, in our DFT code, 13 runs (168 to 169 atoms): 91 to 1,243 s each on 4 vCPUs (AMD EPYC, Intel Xeon).", "relaxations with a learned potential, and not DFT (169 atoms): 8 s on one shared H100.", "r²SCAN relaxation and single point, in our DFT code, 2 runs (168 to 169 atoms): 198 to 222 s each on 8 vCPUs (AMD EPYC).", "single points in HSE06, DD-PBE0, HISS, with the search for lower states, in our DFT code (169 atoms): 69 s on one H100.", "HSE06 relaxation and single point, in our DFT code (169 atoms): 28 s on one H100.", "r²SCAN force constants by finite differences, in our DFT code, 2 runs (168 to 169 atoms): 199 to 291 s each on 8 vCPUs (AMD EPYC).", "the molecule F₂ in each method, with its modes, in our DFT code (2 atoms): 455 s on 8 vCPUs (Intel Xeon).", "rough r²SCAN relaxations of a search, in our DFT code (168 atoms): 52 s on 8 vCPUs (Intel Xeon).", "single points in HSE06, DD-PBE0, HISS, with the search for lower states, in our DFT code (168 atoms): 53 s on one H200.", "HSE06 relaxation and single point, in our DFT code (168 atoms): 19 s on one H200.", "single points in r²SCAN, HSE06, DD-PBE0, HISS, with the search for lower states, in our DFT code (168 atoms): 119 s on one H200.", "single points in HSE06, with the search for lower states, in our DFT code (168 atoms): 36 s on one H200."]}